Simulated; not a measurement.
{"fragment": "CH3CCHCCH2", "formula": "C5H6", "face": "η₂-CuAl(001)", "about": "Part of a network of reactions for the thermal atomic layer deposition of CuAl on itself. The slab was cut from the crystal at rev-vdW-DF2's lattice (a = 12.064, b = 4.085, c = 6.914 Å), and is 11.3 Å thick, with its lowest 70% of atoms held and Al and Cu outermost. That cell is monoclinic, with β = 124.9°. In rev-vdW-DF2 it had the lowest surface energy of 43 endings of 6 low-index faces that aren't polar, each in its smallest cell, at chemical potentials midway between those of the film's equilibria with its two neighbouring solids. In rev-vdW-DF2's tests of this slab with Cl, CO and an adatom, a finer k-mesh than the energies' moved an energy of adsorption by up to 0.02 eV (1.6%), a wider cell (where the site was the same) by 0.01 eV (1.1%), and more held layers by 0.05 eV (3.6%), where the percentages are of those energies' mean size. The film is taken to be this form of the crystal, though it may grow in another, or be amorphous.", "method": "Plane-wave PAW DFT. rev-vdW-DF2 made the structures and vibrations, from starts that learned potentials proposed, and r²SCAN+rVV10, optB88-vdW and RPBE are single points on those structures. optB88-vdW is close kin to rev-vdW-DF2, so their agreement shows little, and RPBE has no dispersion, so it binds large fragments too weakly. A star marks what is adsorbed. Each fragment is alone in its cell on a clean face, where a film that grows is crowded and rough. Energies are electronic, with no zero-point energy unless they say so. The slab is Al60Cu55, with its lowest 80 atoms held, in a cell of 1.23 nm² by 27.5 Å, with a dipole correction. Its k-mesh is 2×2 shifted for structures and 3×3 shifted for energies, which are extrapolated from a Gaussian smearing of 0.2 eV. Each energy had a search for lower electronic states. rev-vdW-DF2's also tested for a magnet, and the other methods have spin only where it found one. Free molecules and solids were relaxed in rev-vdW-DF2 too, in cells and meshes of their own, and each method has one cutoff for them and the slab. Atoms count as bonded within 1.22 times the sum of their covalent radii plus 0.1 Å, and hollows of different stacking aren't told apart. Wavenumbers are with the slab held still, so by the reduced mass the stretch of a bond to one of its atoms is too low, by up to about half where that atom is much the lighter.", "search": "The learned potential PET-MAD relaxed 112 starts, which were made by docking it at random sites. It then tried 96 changes to the lowest. Another learned potential relaxed 144 more starts. DFT relaxed 5 of the proposed structures.", "known_errors": ["Against 9 binding energies of H, O and small molecules on Ru, Rh and Ir, derived from measurements, the mean absolute error was 0.33 eV (29% of the mean size) in rev-vdW-DF2, 0.49 (43%) in r²SCAN+rVV10, 0.33 (29%) in optB88-vdW and 0.29 (25%) in RPBE. In rev-vdW-DF2, all of them were too strong. RPBE's error is mostly that of NH₃ and two alkanes, which it binds too weakly or not at all. In rev-vdW-DF2, 7 differences between them of over 0.2 eV (0.61 on average) were 25% off, and 100% had the right sign. So rev-vdW-DF2 missed our pass mark (0.2 eV and 25%, with differences under 50% off and 85% right in sign). Trends between faces are barely tested. No measured case had a halogen, a precursor or a large ligand, or was on Mo or a compound.", "A random 75 early fragments were searched again, about three times as hard and from another seed. In rev-vdW-DF2 that found a state over 0.1 eV lower (3% of a mean formation energy) in 6 of them, by at most 0.8 eV. The larger ones among them had had about 50 to 65 starts on PET-MAD, where later ones have 112."], "first_starts_that_became_something_else_on_PET-MAD": {"cyclo[C(CH2)C(CH3)CH]*": 1}, "formation_energy_eV": {"reaction": "5 CH4(g) → CH3CCHCCH2* + 7 H2(g)", "rev-vdW-DF2": 4.93, "r²SCAN+rVV10": 5.66, "optB88-vdW": 4.7, "RPBE": 6.27, "range": "1.57 eV, 29% of their mean size (0.96 eV without RPBE)", "signs": "agree"}, "in_rev-vdW-DF2": {"bonded": "C to 1 Al (×3)", "bonds_to_the_slab_Å": {"C1–Al(s)": [2.23], "C4–Al(s)": [2.04], "C7–Al(s)": [1.99]}, "own_bonds_Å": {"C1–C4": 1.4, "C4–C5": 1.45, "C5–C7": 1.36, "C7–C8": 1.5}, "bader_charge_e": -1.67, "bader_charges_e": {"C1": -0.44, "C4": -0.6, "C5": -0.06, "C7": -0.62, "C8": 0.02}, "work_function_eV": {"clean": 4.09, "with_it": 4.04}, "largest_move_of_a_slab_atom_Å": 0.49, "poses_and_their_eV_above_it_on_the_structures_mesh": [["C to 1 Al (×3)", 0.0], ["C to 1 Al (×2)", 0.15], ["C to 1 Al (×3); C to 2 Al", 0.19], ["C to 1 Al; C to 2 Al; C to 1 Al and 1 Cu", 0.42]], "structure_Å": "C1 0.00 0.00 2.13; H2 -0.48 -0.44 3.02; H3 -0.38 0.99 1.84; C4 1.32 -0.36 1.81; C5 1.96 -1.39 2.60; H6 1.76 -1.32 3.69; C7 2.71 -2.44 2.15; C8 3.33 -3.38 3.14; H9 2.95 -4.41 3.02; H10 4.42 -3.45 2.96; H11 3.17 -3.06 4.18; Al(s) -0.79 -0.95 0.27; Al(s) 2.27 0.47 0.20; Al(s) 2.63 -2.96 0.23"}, "run_times": ["a search for a fragment's poses with the learned potential PET-MAD (126 atoms): 1,168 s on 16 vCPUs (Intel Xeon).", "relaxations with a learned potential, and not DFT (126 atoms): 31 s on one shared H100.", "rev-vdW-DF2 relaxation of a slab, 6 runs (115 to 126 atoms): 109 to 376 s each on 16 vCPUs (AMD EPYC, Intel Xeon).", "rev-vdW-DF2 single point on a slab, with a search for lower electronic states, 3 runs (115 to 126 atoms): 61 to 696 s each on 16 vCPUs (AMD EPYC, Intel Xeon).", "r²SCAN+rVV10 single point on a slab, with a search for lower electronic states, 2 runs (115 to 126 atoms): 171 to 271 s each on 16 vCPUs (AMD EPYC).", "optB88-vdW single point on a slab, with a search for lower electronic states, 2 runs (115 to 126 atoms): 80 to 266 s each on 16 vCPUs (AMD EPYC, Intel Xeon).", "RPBE single point on a slab, with a search for lower electronic states, 2 runs (115 to 126 atoms): 41 to 43 s each on 16 vCPUs (AMD EPYC).", "rev-vdW-DF2 force constants of an adsorbate by finite differences in the DFT code, 2 runs (126 atoms): 647 to 1,143 s each on 16 vCPUs (AMD EPYC)."]}